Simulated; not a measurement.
{"formula": "Cr2VS4", "space_group": "C2/m", "property": "Bader charges", "method": {"name": "r²SCAN, with Bader's analysis of the density", "program": "our DFT code", "known_error": "In our tests on over 100 crystals, our DFT code's and VASP's mean charges of an element differed by 0.01 e in the median, and by about 0.3 e at most, in perchlorates, where our DFT code's match a calculation with all the electrons."}, "notes": ["Sites are numbered by element in the order of the structure's list, and are given only where an element's atoms differ by 0.05 e or more.", "A Bader charge is not an oxidation state: in a salt it's usually smaller, and in an alloy it also counts how the atoms share the space.", "Our own script averages the atoms' charges, and gives any maximum of the density on a bond between two like atoms of a non-metal or metalloid to those atoms.", "The remaining notes are on the crystal's structure and ground state.", "r²SCAN can choose the wrong magnetic order, or give one to a crystal that really has none."], "caution": "The crystal's structure or ground state is in some doubt; see the notes after the results.", "values": {"mean_charges_e": {"Cr": 1.38, "V": 1.36, "S": -1.03}, "charges_of_unlike_sites_e": {"S1": -0.97, "S2": -1.09}, "mean_basin_volumes_Å3": {"Cr": 9.4, "V": 10.4, "S": 22.0}}, "structure": {"cell": {"a": 12.825, "b": 3.415, "c": 6.045, "beta": 117.54}, "sites": [["Cr", "4i", 0.2569, 0, 0.2724], ["V", "2a", 0, 0, 0], ["S", "4i", 0.128, 0, 0.4556], ["S", "4i", 0.3661, 0, 0.0309]], "relaxed_in": "r²SCAN", "starting_structure": "a calculated one from the Alexandria database"}, "ground_state": {"method": "r²SCAN", "program": "our DFT code", "energy_above_hull_meV_per_atom": 0, "magnetic_order": "antiferromagnetic"}, "notes_on_the_results": {"notes": ["The remaining notes are on the crystal's structure and ground state.", "Learned potentials relaxed some other structures of this formula and put them higher, and DFT didn't calculate them, so one may still be lower.", "In its magnetic order, a distortion strains the crystal by up to 0.3% and shifts atoms by up to 0.04 Å, which is averaged out in the structure that is given.", "Without a U, the gap in r²SCAN of a compound with moments on an open d shell can be several times too narrow."]}, "run_times": {"this_property": ["Our DFT code, r²SCAN single point with Bader charges (14 atoms, 180 k-points, spin-polarised): 29 s on 16 vCPUs (AMD EPYC)."]}}